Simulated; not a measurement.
{"material": "amorphous Ta₄₄Zr₃₃Al₂₃ oxide", "nominal_atomic_percent": {"Al": 7.41, "O": 67.79, "Ta": 14.17, "Zr": 10.63}, "how_its_cells_were_made": "The learned potential PET-MAD-S 1.6 cooled 6 melts of about 102 atoms (starting temperature 4000 to 4500 K) at 89 to 98 K/ps, with its pressure corrected to DFT's, to 45% of their starting temperature, and then to 300 K in a few ps. VASP, in r²SCAN+rVV10 without spin, then relaxed each glass's atoms and volume at 0 K. Springs kept the hot anions from pairing. So fast a quench leaves more disorder than a real glass has, and the composition may really crystallise or unmix.", "cell": "Number 3 of 6. One cell's values scatter about the glass's.", "atoms_in_the_cell": {"Al": 8, "O": 67, "Ta": 14, "Zr": 10}, "structure": {"method": "A learned potential's quench, last relaxed in r²SCAN+rVV10 by our DFT code.", "cubic_cell_side_angstrom": 10.87, "positions_angstrom": {"Al": [[4.32, 6.07, 9.1], [8.09, 5.37, 1.07], [4.95, 2.89, 9.11], [7.87, 4.68, 5.13], [6.73, 7.76, 0.01], [8.07, 2.03, 9.21], [8.99, 8.09, 1.89], [9.2, 1.8, 4.63]], "O": [[2.7, 7.63, 5.59], [5.47, 2.72, 3.62], [4.49, 0.1, 2.98], [5.43, 7.81, 5.3], [2.06, 6.94, 1.81], [5.42, 7.53, 1.19], [1.05, 0.57, 3.24], [4.49, 4.24, 1.56], [4.3, 4.49, 5.53], [1.29, 2.16, 10.78], [2.71, 2.6, 4.78], [4.79, 9.87, 7.34], [1.31, 4.89, 0.06], [3.04, 10.65, 5.54], [7.7, 6.78, 2.07], [4.07, 4.41, 9.59], [0.95, 8.61, 3.79], [8.52, 1.05, 10.64], [7.62, 3.88, 1.82], [10.6, 0.46, 1.2], [6.74, 0.75, 8.67], [6.66, 3.26, 9.03], [10.51, 3.32, 2.01], [1.12, 5.9, 4.02], [0.87, 6.34, 8.83], [9.44, 5.39, 5.05], [0.83, 10.63, 6.91], [8.01, 8.88, 0.56], [4.44, 10.02, 0.27], [10.78, 2.42, 4.76], [2.62, 0.49, 8.79], [4.19, 2.67, 7.57], [9.78, 5.52, 0.53], [10.42, 8.8, 0.86], [7.84, 9.6, 6.68], [5.93, 6.09, 8.35], [3.71, 6.32, 7.48], [6.22, 8.57, 9.4], [0.48, 3.54, 8.76], [7.23, 6.01, 10.49], [6.68, 9.02, 3.41], [9.31, 9.53, 2.95], [2.95, 1.82, 1.75], [8.89, 3.74, 9.57], [8.25, 0.94, 3.35], [6.43, 0.01, 5.07], [2.05, 9.68, 1.33], [10.79, 10.58, 9.42], [9.22, 5.96, 8.55], [4.02, 5.99, 3.53], [6.29, 1.34, 1.36], [7.98, 3.05, 4.58], [8.82, 8.14, 4.91], [1.59, 2.15, 7.0], [4.31, 2.03, 10.49], [7.28, 4.89, 6.77], [6.57, 5.61, 4.41], [2.01, 3.88, 2.33], [2.25, 8.55, 8.11], [9.49, 0.2, 5.43], [1.76, 4.95, 6.66], [8.54, 9.69, 9.01], [9.43, 1.44, 8.04], [10.11, 6.89, 2.7], [3.95, 8.46, 3.13], [3.56, 7.17, 10.14], [0.21, 7.44, 6.34]], "Ta": [[0.87, 1.99, 1.78], [7.6, 5.05, 8.72], [10.27, 6.96, 4.68], [4.48, 0.72, 1.2], [9.36, 10.27, 10.7], [10.64, 4.99, 9.63], [2.85, 10.14, 7.45], [8.02, 9.91, 4.48], [6.57, 9.88, 8.13], [2.91, 3.47, 6.48], [0.51, 9.75, 2.29], [7.04, 2.38, 2.75], [2.52, 7.25, 3.79], [1.77, 6.81, 7.26]], "Zr": [[9.69, 10.42, 7.46], [3.07, 3.64, 0.39], [1.22, 1.08, 5.26], [0.57, 5.39, 1.92], [5.88, 7.15, 3.2], [3.85, 3.92, 3.43], [4.8, 9.89, 4.61], [3.49, 8.23, 0.85], [5.43, 6.06, 6.25], [0.81, 1.53, 8.85]]}}, "density": {"method": "The volume that VASP's r²SCAN+rVV10 gave after the learned potential's quench.", "known_error": "It was 4% from the measured density (root mean square) in 45 oxide glasses and dense films.", "g_per_cm3": 6.12}, "thermal_conductivity": {"method": "Calculated by the harmonic theory of Allen and Feldman, in r²SCAN+rVV10 without spin, by our plane-wave PAW DFT code. That relaxed the cell's atoms again at its volume, to 0.003 eV/Å, and found its force constants by perturbation theory, at 500 eV and Γ. They were interpolated to 4×4×4 wavevectors, with the long-ranged forces of the Born charges. A mode's diffusivity sums its couplings to the others by the heat flux, and we gave that sum's delta function a Gaussian's standard deviation of 1.2 meV, which is four spacings of the lower half of the modes. The modes have Bose–Einstein statistics, and the structure is frozen at every temperature. Anharmonicity, the long free paths of sound waves, any electrons' heat and a film's interfaces are left out.", "known_error": "It usually reads low, and it failed its check on films. For about 55 bulk oxide glasses at room temperature, it gave a median 0.8 of the measured value, and 0.65 to 1.1 for eight in ten. About a quarter of those were measured as diffusivities, which we multiplied by our own heat capacities. For 19 oxide and nitride films the median was 0.8 too, but that range was 0.5 to 1.6, and it predicted the changes between one laboratory's films no better than assuming none. In–Zn and In–Ga–Zn oxides read 0.45 to 0.75, and no oxide of Hf or Zr could be checked. Other temperatures are nearly unchecked, and the cold values can be much lower still, as Si₃N₄'s was at 100 K.", "at_300_k_w_per_m_k": 0.748, "along_x_y_and_z_at_300_k_w_per_m_k": [0.771, 0.707, 0.765], "by_temperature_w_per_m_k": {"100 K": 0.362, "150 K": 0.505, "200 K": 0.612, "250 K": 0.69, "300 K": 0.748, "400 K": 0.822, "500 K": 0.865, "600 K": 0.891}}, "dielectric_response": {"method": "Perturbation theory in r²SCAN+rVV10 by our DFT code, on a shifted 2×2×2 mesh, with the ions' part from the harmonic modes at Γ. One soft mode can dominate that part in a cell.", "known_error": "These weren't themselves checked against measurements. In 356 oxide cells both constants were a median 2% above those of a method in VASP, whose static constant erred by about 25% against measured oxides. That one was 1.6 to 1.8 times too high for five of nine films with much La or Zr, and only 0.4 to 0.6 of the four highest measured constants, those of Nb₂O₅, SrTa₂O₆, LaLuO₃ and a bismuth borate.", "electronic_dielectric_constant": 3.99, "static_dielectric_constant": 15.3, "mean_born_charges_e": {"Al": 3.17, "O": -2.32, "Ta": 5.75, "Zr": 4.93}}, "run_times": ["r²SCAN+rVV10 relaxation, perturbation theory with a field and Allen–Feldman sums in our DFT code (99 atoms): 596 s on 16 vCPUs (AMD EPYC)."]}